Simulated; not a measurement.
{"formula": "CrF2", "space_group": "P2_1/c", "property": "relaxed structure and ground state", "method": {"name": "PBE+D3", "program": "dft", "in_general": "The crystal is relaxed with density functional theory in a plane-wave PAW code, using PBE+D3, with spin. That is PBE, a GGA functional, with the D3(BJ) correction for dispersion forces. DFT starts from a learned potential's guess (PET-MAD or PET-OMat) where that lies near the starting structure, and from the starting structure too where the guess goes far. A few collinear magnetic orders are tried wherever a moment survives, and the relaxation keeps the starting symmetry unless such an order lowers it. All this is at 0 K, for perfectly ordered crystals, without zero-point energy, spin–orbit coupling or a Hubbard U."}, "caution": "Some of these results are doubtful; see the notes after them.", "values": {"volume_Å3_per_atom": 13.24, "density_g_per_cm3": 3.76, "formation_energy_eV_per_atom": -2.211, "band_gap_eV": 1.27, "least_direct_gap_eV": 1.37, "magnetic_order": "antiferromagnetic", "net_spin_moment_μB_per_formula_unit": 0.0, "largest_atomic_spin_moment_μB": 3.0}, "structure": {"cell": {"a": 3.651, "b": 4.632, "c": 5.496, "beta": 121.28}, "sites": [["Cr", "2a", 0, 0, 0], ["F", "4e", 0.2441, 0.2011, 0.7975]], "relaxed_in": "PBE+D3", "starting_structure": "a measured one from the Crystallography Open Database", "before_relaxation": {"space_group": "P2_1/c", "cell": {"a": 3.505, "b": 4.718, "c": 5.561, "beta": 122.27}, "sites": [["Cr", "2a", 0, 0, 0], ["F", "4e", 0.253, 0.203, 0.797]]}}, "measured": ["Measured at an unlisted temperature: a = 3.505 Å, b = 4.718 Å, c = 5.561 Å and β = 122.27° (Wyckoff, Crystal Structures, volume 1, 1963; COD 9009095). The relaxed volume is 2.2% larger. In the measured cell, the relaxed fractional coordinates put every atom within 0.04 Å of its measured place."], "notes_on_the_results": {"notes": ["Relaxed CrF₂: space group P2_1/c, 6 atoms in the primitive cell, 13.24 Å³ per atom, 3.76 g/cm³", "Neighbours: Cr has 6 F (2 at 1.97, 2 at 1.98 and 2 at 2.56 Å). F has 3 Cr (1 at 1.97, 1 at 1.98 and 1 at 2.56 Å, the nearest two 131° apart). The shortest Cr–Cr distance is 3.59 Å.", "The strongest bonds, judged by their lengths, form layers, but the longer bonds between those, of which the shortest is Cr–F at 2.56 Å, add up to enough for the network to count as three-dimensional. They wouldn't if all were about 0.1 Å longer, so calling it three-dimensional says little about how firmly the layers hold.", "Formation energy: −2.211 eV per atom, from antiferromagnetic bcc Cr (space group Im-3m) and F₂ molecules.", "D3's coefficients for Cr aren't steady in this crystal. As its lengths go from 85% to 102%, their change moves D3's energy by 98 meV per atom, by the program s-dftd3. In our tests of HSE06+D3, crystals in which it moved by over 8 meV per atom typically came out 2% larger in volume than in r²SCAN+rVV10, and others 3% smaller. So this cell and its energy may be false.", "Magnetism: antiferromagnetic, with no net moment. Spins are opposed in all of the Cr–Cr pairs at 3.59 Å and in none at 3.65 Å. The spins form alternating (001) layers, 2.3 Å apart. The moments within atomic spheres, whose radii are about 0.4 of each atom's shortest bond and so grow with it, are Cr ±3.00 μB.", "This is the lowest state found from 13 collinear starts. On the structure relaxed from parallel spins, rougher runs with fewer k-points give the states these energies in meV per Cr, by the share of Cr–Cr pairs that are opposed: this order (2/3 at 3.61 Å, none at 4.67 Å and none at 4.78 Å), −2.9; 1/3 at 3.61 Å, all at 4.67 Å and all at 4.78 Å, −2.1; 1/3 at 3.61 Å, half at 4.67 Å and all at 4.78 Å, −1.9; 1/3 at 3.61 Å, all at 4.67 Å and half at 4.78 Å, −1.7; parallel, 0; all at 3.61 Å, none at 4.67 Å and all at 4.78 Å, +3.3. With each relaxed and with the full k-points, this state lies 5.2 meV per Cr below parallel spins. The list leaves out further states, from −1.7 up.", "Band gap (PBE+D3): 1.27 eV, indirect, from the zone-boundary point k = (0, 0, 0.5) to a point near k = (0.14, 0.41, −0.52). The least direct gap is 1.37 eV, at a point near k = (0.11, 0.37, −0.47). Here k is in the reciprocal axes of the conventional cell."], "on_the_method": {"caveats": ["D3's coefficients for Cr aren't steady in this crystal. As its lengths go from 85% to 102%, their change moves D3's energy by 98 meV per atom, by the program s-dftd3. In our tests of HSE06+D3, crystals in which it moved by over 8 meV per atom typically came out 2% larger in volume than in r²SCAN+rVV10, and others 3% smaller. So this cell and its energy may be false.", "D3's coefficients change steeply with this crystal's size, which may have given it a false cell, energy, modulus or magnetic order."]}}, "run_times": {"this_calculation": ["PBE+D3 single point, 15 runs (spin-polarised): from 5 s (6 atoms, 180 k-points, light settings) to 13 s (6 atoms, 480 k-points) on 4 vCPUs (Intel Xeon), summing to 1.9 min.", "PBE+D3 single point, 3 runs (24 atoms, 40 k-points, spin-polarised, light settings): 5 to 10 s each on 16 vCPUs, summing to 23 s.", "PBE+D3 relaxation, 2 runs (6 atoms, spin-polarised): 10 s (120 k-points, 8 steps) and 19 s (210 k-points, 9 steps) on 4 vCPUs.", "PBE+D3 relaxation, 2 runs (6 atoms, spin-polarised, 2 steps): 5 s (490 k-points) and 10 s (440 k-points) on 16 vCPUs.", "PBE+D3 single point with band energies (6 atoms, 440 k-points, bands at 365 k-points, spin-polarised): 5 s on 16 vCPUs (AMD EPYC).", "PBE+D3 single point with band energies, 2 runs (6 atoms, 440 k-points, spin-polarised): 11 s (bands at 60 k-points) and 12 s (bands at 77 k-points) on 4 vCPUs (AMD EPYC).", "s-dftd3, D3 dispersion energies at several volumes (6 atoms): 1 s on 4 vCPUs (AMD EPYC).", "Together these used 23 vCPU-minutes."]}}